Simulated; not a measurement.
{"formula": "Ba3FeIr2O9", "space_group": "P6_3/mmc", "property": "surface energy and work function", "of": {"face": "(0 0 0 1)", "terminations": ["Fe, with 3 O at 1.14 Å beneath it as cut", "3 O, with Ba at 0.10 Å beneath it as cut"]}, "method": {"name": "r²SCAN on a slab", "program": "dft", "known_error": "In our r²SCAN tests on four faces of Fe and Ni, work functions were 0.25 to 1.0 eV too low, and Fe's mean surface energy matched measurement; other magnets' are untested."}, "notes": ["The slab was started in the crystal's magnetic order, and no other was tried at the face.", "The surface stress is rough: in our test on one face of a metal, it went from 0.8 to 1.9 N/m with the mesh and the thickness.", "The moments are sizes, for each element's outermost atoms, however deep those lie. Each is within a sphere whose radius is about 0.4 of its atom's shortest bond, so a change in that bond at the face changes the value by that alone.", "The cut breaks 21.0 Ba–O (2.89 Å) and 10.5 Fe–O (2.02 Å) bonds per nm², for the two new faces together.", "The slab's two sides differ, so its energy and stress are their means, and any pair of numbers is in the order of the terminations.", "The slab's atoms weren't shaken in DFT, so any distortion that orders the orbitals at the face may have been missed. In our tests with a U on six faces whose ions have a choice of orbitals, shaking lowered two surface energies, by 12 and 23%.", "The slab is bare and stoichiometric. A learned potential (PET-OMat) chose its cut and starting positions, from which r²SCAN relaxed it, with its middle held. A reconstruction may have been missed, and no other thickness was tried.", "The values leave out spin–orbit coupling.", "The remaining notes are on the crystal's structure and ground state.", "Without a U, r²SCAN can turn an insulating oxide or halide with moments into a metal.", "The magnetic orders were compared without spin–orbit coupling, which is strong on Ir, and can change which is lowest.", "r²SCAN can give a metal moments that are too large, or that the real one lacks, and can choose the wrong order."], "caution": "Some of these results are doubtful; see the notes after them.", "values": {"mean_surface_energy_J_per_m2": 1.1, "work_function_eV": [2.88, 3.95], "mean_tensile_surface_stress_averaged_over_directions_N_per_m": -0.8, "outer_atoms_move_out_from_slab_middle_A": [{"Fe": -0.39}, {"O": -0.11}], "moment_within_spheres_of_topmost_atoms_μB": [{"Fe": 3.24, "Ir": 0.34}, {"Fe": 3.77, "Ir": 0.98}], "their_moment_within_spheres_in_the_crystal_μB": [{"Fe": 3.8, "Ir": 0.73}, {"Fe": 3.8, "Ir": 0.73}]}, "structure": {"cell": {"a": 5.738, "c": 14.255}, "sites": [["Ba", "2b", 0, 0, 0.25], ["Ba", "4f", "1/3", "2/3", 0.0872], ["Fe", "2a", 0, 0, 0], ["Ir", "4f", "1/3", "2/3", 0.6558], ["O", "6h", 0.514, 0.028, 0.25], ["O", "12k", 0.1681, 0.3362, 0.5798]], "relaxed_in": "r²SCAN", "starting_structure": "a guess, made by putting other elements into another crystal's structure, and relaxing or resizing it with learned potentials", "slab": {"atoms": 30, "thickness_A": 14.3, "surface_cell": {"a": 5.74, "b": 5.74, "gamma": 120.0}}}, "ground_state": {"method": "r²SCAN", "program": "dft", "energy_above_hull_meV_per_atom": 0, "magnetic_order": "ferromagnetic"}, "notes_on_the_results": {"notes": ["In r²SCAN+U (U = 2.5 eV on Fe) the crystal is a metal. Here it's relaxed and cut without the U, which our slabs keep only for closed shells, or for magnets with a clear gap. The slab's d or f electrons may still have settled in other orbitals than the crystal's, which isn't checked directly.", "Another cut of this face gives 1.17 J/m².", "The remaining notes are on the crystal's structure and ground state.", "The Ir ions lie on a symmetry axis and, by a rough count from the net moment, may have their d level partly filled. Uniform strains that split it led to no clearly lower state, but no run started from a Jahn–Teller distortion that alternates from ion to ion. So r²SCAN could have missed a gap that needs such a distortion, or an order of the orbitals or charges.", "Spin–orbit coupling takes the ground state's density of states at the Fermi level from 0.24 to 0.31 per eV per atom."]}, "run_times": {"this_property": ["The learned potential PET-OMat, first guess at the structure, which DFT may not use (30 atoms): 9 s on 4 vCPUs (AMD EPYC).", "The learned potential PET-OMat, screening and relaxations of candidate slabs, 4 runs: from 87 s (at most 96 atoms, 1 face) to 5.1 min (at most 156 atoms, 6 faces) on 16 vCPUs (AMD EPYC), summing to 12 min.", "r²SCAN relaxation in a fixed cell, 5 runs (spin-polarised, cell with vacuum): from 67 s (30 atoms, 49 k-points, 7 steps) to 38 min (90 atoms, 21 k-points, 13 steps) on 16 vCPUs (Intel Xeon), summing to 76 min.", "r²SCAN single point, 9 runs (spin-polarised): from 60 s (30 atoms, 500 k-points) to 26 min (90 atoms, 40 k-points, cell with vacuum) on 16 vCPUs (Intel Xeon), summing to 75 min.", "Together these used 44 vCPU-hours.", "These runs were for 5 cuts of its faces together."]}}